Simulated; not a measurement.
{"formula": "Ca2TiO4", "space_group": "Fddd", "property": "surface energy and band edges", "of": {"face": "(0 0 1)", "termination": "2 O, with Ca2Ti at 0.92 Å beneath it as cut"}, "method": {"name": "r²SCAN on a slab, with HSE06 for the band edges that are marked so", "program": "dft", "known_error": "In our tests on ten faces, ionisation energies were on average 0.4 eV off in HSE06 and 0.8 in r²SCAN, and up to 1.1 and 1.7 too low (MgO), and seven faces' affinities 0.3 and 0.4 eV off on average, and up to 0.9 and 1.2; the surface energy is untested."}, "notes": ["The band edges are the crystal's own, and leave out the face's states in the gap.", "The cut breaks 12.3 Ca–O (2.30 Å) bonds per nm², for the two new faces together.", "The slab is bare and stoichiometric. A learned potential (PET-OMat) chose its cut and starting positions, from which r²SCAN relaxed it, with its middle held. A reconstruction may have been missed.", "The remaining notes are on the crystal's structure and ground state.", "In a wide-gap oxide of Ti, V, Nb, Ta, Mo or W, the gap in r²SCAN is typically 0 to 15% below the measured edge of absorption, by our tests."], "caution": "The crystal's structure or ground state is in some doubt; see the notes after the results.", "values": {"surface_energy_J_per_m2": 0.89, "ionisation_energy_eV": 6.87, "electron_affinity_eV": 2.66, "ionisation_energy_hse06_eV": 7.59, "electron_affinity_hse06_eV": 2.32, "gap_at_face_eV": 3.62, "filled_surface_states_above_valence_top_eV": 0.59, "tensile_surface_stress_averaged_over_directions_N_per_m": 0.7, "outer_atoms_move_out_from_slab_middle_A": {"O": -0.12}}, "structure": {"origin_choice": 2, "cell": {"a": 6.374, "b": 10.242, "c": 12.304}, "sites": [["Ca", "16f", 0.125, 0.4365, 0.125], ["Ti", "8a", 0.125, 0.125, 0.125], ["O", "32h", 0.0361, 0.2596, 0.4498]], "relaxed_in": "r²SCAN", "starting_structure": "a calculated one from the Alexandria database", "slab": {"atoms": 42, "thickness_A": 18.5, "surface_cell": {"a": 6.03, "b": 6.03, "gamma": 116.2}}}, "ground_state": {"method": "r²SCAN", "program": "dft", "energy_above_hull_meV_per_atom": 47, "magnetic_order": "none"}, "notes_on_the_results": {"notes": ["The remaining notes are on the crystal's structure and ground state.", "The crystal lies 47 meV per atom above another structure of this formula, one built by analogy with a form of Ca₂GeO₄, in space group Pnma."]}, "run_times": {"this_property": ["The learned potential PET-OMat, first guess at the structure, which DFT may not use (14 atoms): 12 s on 4 vCPUs (AMD EPYC).", "The learned potential PET-OMat, screening and relaxations of candidate slabs, 3 runs (at most 128 atoms): from 71 s (1 face) to 11 min (13 faces) on 16 vCPUs (AMD EPYC), summing to 15 min.", "r²SCAN relaxation in a fixed cell, 6 runs (9 k-points, cell with vacuum): from 10 s (28 atoms, 5 steps) to 22 s (70 atoms, 5 steps) on 16 vCPUs (AMD EPYC), summing to 89 s.", "r²SCAN single point, 5 runs (cell with vacuum): from 8 s (28 atoms, 12 k-points) to 55 s (70 atoms, 12 k-points) on 16 vCPUs, summing to 1.9 min.", "r²SCAN single point, 7 runs: from 12 s (14 atoms, 4×4×4 k-mesh) to 44 s (28 atoms, 16 k-points, cell with vacuum) on 4 vCPUs (Intel Xeon), summing to 2.7 min.", "r²SCAN single point with band energies, 3 runs (bands at 20 k-points, cell with vacuum): from 32 s (42 atoms, 12 k-points) to 1.8 min (42 atoms, 16 k-points) on 16 vCPUs (Intel Xeon), summing to 3.2 min.", "r²SCAN single point with band energies, 2 runs (14 atoms, bands at 1 k-point): 7 s (3×3×3 k-mesh) and 8 s (32 k-points) on 4 vCPUs (Intel Xeon).", "HSE06 single point with band energies (14 atoms, 3×3×3 k-mesh, bands at 2 k-points): 7 s on 16 vCPUs (AMD EPYC).", "HSE06 single point, 3 runs (4 k-points, cell with vacuum): from 9 s (28 atoms) to 68 s (42 atoms) on 16 vCPUs, summing to 95 s.", "Together these used 6.5 vCPU-hours.", "These runs were for 3 cuts of its faces together."]}}